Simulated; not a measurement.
{"formula": "Cu2PdF6", "space_group": "C2/c", "property": "effective masses", "method": {"name": "r²SCAN without spin–orbit coupling or phonons, as the bare bands' conductivity masses, averaged over each edge's carriers at 300 K", "program": "The DFT code and BoltzTraP2 26.3.1"}, "notes": ["A carrier's mass is the harmonic mean over directions.", "The distance to the next band is the least at one k-point, among the states within 0.1 eV of the edge.", "The moments are held in their order, which a real crystal may have lost at 300 K. Another order, even of nearly the same energy, can halve or double a heavy mass.", "Values are capped at 50 mₑ. A heavier mass is only rough, and the interpolation's noise can make it far too light.", "Coordinates of k are in the reciprocal axes of the conventional cell.", "The remaining notes are on the crystal's structure and ground state.", "r²SCAN can choose the wrong magnetic order, or give one to a crystal that really has none."], "caution": "Some of these results are doubtful; see the notes after them.", "structure": {"cell": {"a": 8.467, "b": 9.845, "c": 5.902, "beta": 102.14}, "sites": [["Cu", "8f", 0.1377, 0.0868, 0.115], ["Pd", "4e", 0, 0.4057, 0.25], ["F", "8f", 0.0882, 0.0976, 0.5247], ["F", "8f", 0.1553, 0.45, 0.705], ["F", "8f", 0.158, 0.2734, 0.1722]], "relaxed_in": "r²SCAN", "starting_structure": "a calculated one from the Alexandria database"}, "values": {"electron_mass_mₑ": 5.5, "electron_masses_by_direction_mₑ": {"along b": 4.0, "at 7° from the normal to the bc plane": 4.3, "at 7° from c": 16}, "electron_density_of_states_mass_mₑ": 5.9, "effective_density_of_conduction_states_at_300_K_per_cm3": 3.6e+20, "conduction_bottom_at": "zone-boundary point k = (0, 1, 0)", "distance_to_the_next_conduction_band_of_its_spin_eV": 0.09, "hole_mass_mₑ": 27, "hole_masses_by_direction_mₑ": {"at 5° from c": 10, "at 5° from the normal to the bc plane": "over 50", "along b": "over 50"}, "hole_density_of_states_mass_mₑ": 21, "effective_density_of_valence_states_at_300_K_per_cm3": 2.4e+21, "valence_top_at": "near k = (0, 0.46, 0)", "distance_to_the_next_valence_band_of_its_spin_eV": 0.01}, "ground_state": {"method": "r²SCAN", "program": "dft", "energy_above_hull_meV_per_atom": 112, "magnetic_order": "antiferromagnetic"}, "notes_on_the_results": {"notes": ["The valence band comes within 0.02 eV of its top at the zone-boundary point k = (0, 1, 0) too.", "Holes, whose edge lies at a point near k = (0, 0.46, 0): 10.4 mₑ at 5° from c, 79 at 5° from the normal to the bc plane and 370 along b, with a harmonic mean of 26.8. Their band comes within 0.02 eV of that edge at the zone-boundary point k = (0, 1, 0), where the gap counts as direct. Their density-of-states mass, with all bands and valleys, is 20.9 mₑ. At the edge's own wavevector, the next band of its spin lies 0.25 eV lower. Among the states within 0.1 eV of the edge, that vertical distance falls to about 0.01 eV.", "The gap of these bands, 0.85 eV, is well under HSE06's, 2.94, but HSE06 can overstate the gaps of such compounds, so either may be the nearer.", "The remaining notes are on the crystal's structure and ground state.", "Without a U, the gap in r²SCAN of a compound with moments on an open d shell can be several times too narrow."], "on_the_method": {"known_error": "We have no test on magnets or on bands as narrow as its electrons' and holes', whose masses depend strongly on the functional, and whose real carriers often hop as small polarons."}}, "run_times": {"this_property": ["r²SCAN single point with band energies, 6 runs (18 atoms, 196 k-points, spin-polarised): from 32 s (bands at 5 k-points) to 1.7 min (bands at 320 k-points) on 16 vCPUs (AMD EPYC), summing to 6.8 min.", "BoltzTraP2, band interpolation and Boltzmann transport (18 atoms, 12 bands, 343 irreducible k-points): 9 s on 4 vCPUs (AMD EPYC).", "Together these used 1.8 vCPU-hours."]}}